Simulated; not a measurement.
{"material": "amorphous SiO₂/largely crystalline HfO₂ with an oxide layer of Tl, at 10.9×10¹⁴ cations/cm²", "family": "thinner and thicker dipole layers between amorphous silica and largely crystalline hafnia", "design": {"dopant": "Tl", "codopant": null, "share": 50, "cations": 12}, "added_cations_1e14_per_cm2": {"Tl": 10.88}, "method": "Learned potentials made this structure. NEP89 quenched the two films, and PET-MAD relaxed them, and then, with every mass set to 25 u, melted the middle of the stack at 5000 K, held it at 3200 K for 4.5 ps, cooled it to 1400 K in 9 ps and then to 100 K, and relaxed it. r²SCAN at 500 eV (PAW, Γ point, dipole correction) then relaxed it for up to 12 steps, towards 0.12 eV/Å. Atoms tagged 0 stayed where the potentials put them, and those tagged 2 moved as one body. The undoped stacks' and crystalline oxides' values were calculated beforehand in the DFT code, with the same PAW files. A threshold shift is the vacuum step of a blank, which is the same stack with a layer of HfO₂, less this stack's. The blank's layer has as many cations as this one. What HSE06 adds to the blank is taken from a blank with eight. No cell was tested for whether bonds still join the silica to the hafnia.", "check_against_measurements": "At this dose the method failed its check. With La, Al and Y, mean shifts from the blank were 0.37 V off, where predicting no shift gives 0.29, though the three came out in the measured order. From the stack with no layer, which wasn't the check's zero, they were 0.20 V off. The measured values were interpolated or scaled from other doses, and the other elements and quantities are unchecked at this one. No measured shift was compared for Tl.", "limits": "There is no silicon channel, gate metal or fixed charge, and the layer was put at the interface by hand. The potentials have no explicit long-range electrostatics. PET-MAD's energies favour large dipoles more than r²SCAN's do, so it probably exaggerates differences between layers. The slab's free faces can set its gap. The melt's height is fixed by an assumed volume for each oxide, which the added thickness mostly repeats.", "note": "This is one small glass. Its step scatters from glass to glass by 0.6 to 1.2 V, depending on the layer, so only the mean of many is a prediction. A state's shares are as the DFT code divides it among the atoms, and another division would give other shares.", "zero_of_the_shifts": "The blank only adds HfO₂ to HfO₂, which should shift nothing, yet its vacuum step lies 0.41 ± 0.05 V from that of the stack with no layer, for an unknown cause. So the zero of these shifts is unsure by about that much, and those from the blank were mostly more negative than the measured ones.", "threshold_shift_of_all_cells_V": {"mean": -1.462, "standard_error": 0.076, "cells": 119, "mean_from_the_stack_with_no_layer": -1.042}, "r2SCAN": {"vacuum_step_hafnia_less_silica_eV": -1.196, "slab_gap_eV": 2.543, "highest_filled_state_shares": {"O": 0.67, "Si": 0.01, "Hf": 0.01, "Tl": 0.3}, "lowest_empty_state_shares": {"O": 0.24, "Si": 0.0, "Hf": 0.02, "Tl": 0.74}, "threshold_shift_V": -0.203, "largest_force_left_eV_per_angstrom": 0.089, "dopants": {"Tl": {"effective_coordination_number": 2.76, "oxygen_bond_angstrom": 2.515, "share_of_its_oxygens_on_Si": 0.38, "share_of_its_oxygens_on_Hf": 0.62}}, "Si_O_Si_bridges": 47, "oxygens_on_one_Si": 3, "O_O_bonds": 0}, "structure_from_the_learned_potentials": {"cell_angstrom": [10.5, 10.5, 31.0], "elements": "O Si O O O Si Si Si Si O O Si O O Si O O Si O O O Si O O O O O Si Si Si O O O O O Si O Si O Si O O O Si Si O O O Si Si O O Si O Si O O O O O O Si O O Si O O O O O O Si Hf O O Hf O Hf O Hf O O Hf O Hf O O O O O Hf Hf Hf O O Hf O O O Hf O Hf O Hf O O O O Hf Hf Hf Hf O Hf O O O Hf O O O O O Hf O Hf O O O O Hf O O O O Hf O O O O O Hf O O O O Tl Tl O Tl Tl Tl Tl Tl Tl O O O Tl Tl Tl Tl", "tags": "000101101000011110101101111000110100010111000001100111101000011001010111222211211122221111112221221122221111221112222112212122111112211121222211111111111111111111", "positions_angstrom": [[9.705, 2.914, 5.542], [5.353, 4.503, 6.953], [2.316, 9.972, 6.066], [6.135, 3.688, 10.867], [0.91, 6.389, 7.882], [9.338, 6.295, 12.042], [4.837, 9.082, 11.401], [0.956, 6.766, 6.283], [1.735, 7.2, 11.909], [6.154, 0.969, 8.148], [7.594, 1.298, 5.98], [10.492, 2.656, 8.692], [0.578, 3.699, 7.597], [7.751, 8.581, 10.47], [4.931, 2.642, 11.312], [1.558, 7.281, 10.291], [1.965, 10.244, 10.678], [9.18, 1.547, 6.318], [5.42, 9.88, 10.111], [6.654, 5.392, 6.573], [1.06, 3.648, 11.947], [2.162, 10.17, 12.383], [1.204, 1.643, 9.07], [2.388, 0.745, 13.626], [8.244, 7.333, 12.72], [5.531, 1.919, 12.587], [9.146, 4.666, 12.306], [7.882, 5.614, 7.579], [3.874, 9.891, 6.603], [2.011, 6.292, 9.068], [0.265, 6.777, 12.528], [6.518, 6.212, 10.283], [5.508, 2.968, 6.436], [2.568, 5.813, 12.248], [10.183, 0.298, 5.969], [0.75, 9.684, 6.532], [4.953, 0.424, 5.9], [7.826, 7.12, 9.829], [9.308, 1.839, 7.917], [2.361, 4.444, 11.382], [9.919, 0.173, 10.282], [3.66, 3.575, 11.721], [0.666, 5.363, 5.46], [6.073, 1.426, 6.582], [3.725, 6.947, 6.765], [9.153, 5.271, 6.734], [5.13, 4.514, 8.574], [2.188, 4.832, 9.806], [9.995, 3.441, 11.584], [10.303, 4.247, 6.275], [4.221, 5.457, 6.308], [9.876, 3.403, 9.986], [0.897, 0.099, 9.531], [8.394, 10.13, 12.48], [6.32, 4.707, 9.656], [3.804, 10.355, 8.167], [9.437, 2.023, 12.181], [2.442, 7.147, 5.829], [4.506, 8.368, 6.528], [0.769, 9.697, 8.165], [0.193, 8.203, 6.066], [7.652, 8.754, 12.084], [6.111, 8.886, 12.501], [7.91, 7.113, 8.229], [4.909, 0.551, 9.117], [2.112, 8.498, 12.756], [7.689, 4.542, 8.8], [4.45, 1.817, 10.005], [3.37, 6.848, 8.362], [4.243, 7.635, 11.182], [9.162, 6.429, 10.438], [9.704, 0.399, 11.874], [0.893, 6.486, 25.101], [0.884, 2.484, 23.533], [0.892, 5.009, 23.718], [4.391, 1.232, 25.114], [6.088, 4.946, 18.081], [0.832, 5.247, 17.026], [2.642, 5.335, 25.534], [0.852, 2.505, 21.414], [2.685, 3.728, 21.908], [9.617, 9.008, 21.928], [6.14, 3.895, 24.007], [6.143, 0.084, 25.54], [0.889, 1.229, 25.113], [7.889, 10.262, 23.719], [4.862, 0.825, 20.11], [2.383, 1.323, 21.005], [2.659, 9.021, 21.877], [6.151, 8.568, 21.722], [6.125, 4.598, 19.981], [4.203, 2.2, 21.354], [7.891, 6.485, 25.104], [4.387, 7.733, 23.526], [0.891, 10.264, 23.712], [9.406, 4.935, 20.208], [2.639, 2.526, 25.488], [7.886, 2.485, 23.528], [1.871, 4.529, 15.518], [9.774, 8.025, 18.216], [6.143, 7.775, 25.481], [7.89, 1.234, 25.112], [4.392, 10.26, 23.725], [2.641, 3.893, 24.012], [0.823, 4.026, 20.007], [6.553, 0.056, 17.911], [9.919, 3.896, 16.794], [4.258, 3.498, 19.811], [6.14, 9.147, 24.009], [9.64, 9.15, 23.998], [6.248, 9.874, 19.719], [2.766, 4.934, 20.154], [7.316, 0.491, 20.949], [4.391, 6.48, 25.109], [2.634, 7.778, 25.479], [9.633, 2.529, 25.49], [7.886, 7.735, 23.519], [0.871, 8.076, 21.356], [2.325, 6.646, 21.074], [9.642, 5.34, 25.532], [4.39, 5.009, 23.718], [3.891, 10.116, 12.186], [9.641, 7.78, 25.469], [4.208, 7.758, 21.315], [4.387, 2.481, 23.529], [2.639, 9.146, 24.004], [2.444, 5.416, 18.273], [9.924, 6.596, 21.219], [9.583, 3.731, 21.958], [4.674, 5.931, 20.568], [8.089, 7.732, 21.367], [9.642, 0.085, 25.529], [6.141, 5.334, 25.532], [9.86, 1.431, 20.792], [4.562, 8.612, 19.562], [8.065, 2.185, 21.414], [2.636, 0.083, 25.533], [7.531, 5.867, 20.764], [7.89, 5.012, 23.716], [0.893, 7.734, 23.515], [6.138, 2.526, 25.483], [9.639, 3.897, 24.013], [6.113, 3.276, 21.756], [0.358, 7.142, 16.682], [8.002, 8.462, 19.486], [9.551, 5.974, 18.524], [5.165, 1.982, 17.63], [4.524, 0.536, 14.321], [9.295, 9.429, 16.963], [4.022, 4.125, 15.141], [7.294, 2.726, 13.894], [7.089, 9.115, 16.069], [0.578, 2.469, 14.962], [4.519, 6.817, 17.538], [2.604, 10.419, 18.96], [7.951, 3.451, 19.803], [0.429, 10.314, 12.675], [0.683, 8.653, 19.444], [5.164, 6.235, 12.718], [7.943, 5.262, 16.459], [9.18, 1.297, 18.051], [0.829, 9.22, 15.291]]}, "structure_after_r2SCAN": {"cell_angstrom": [10.5, 10.5, 31.0], "elements": "O Si O O O Si Si Si Si O O Si O O Si O O Si O O O Si O O O O O Si Si Si O O O O O Si O Si O Si O O O Si Si O O O Si Si O O Si O Si O O O O O O Si O O Si O O O O O O Si Hf O O Hf O Hf O Hf O O Hf O Hf O O O O O Hf Hf Hf O O Hf O O O Hf O Hf O Hf O O O O Hf Hf Hf Hf O Hf O O O Hf O O O O O Hf O Hf O O O O Hf O O O O Hf O O O O O Hf O O O O Tl Tl O Tl Tl Tl Tl Tl Tl O O O Tl Tl Tl Tl", "tags": "000101101000011110101101111000110100010111000001100111101000011001010111222211211122221111112221221122221111221112222112212122111112211121222211111111111111111111", "positions_angstrom": [[9.705, 2.914, 5.542], [5.353, 4.503, 6.953], [2.316, 9.972, 6.066], [6.136, 3.664, 10.866], [0.91, 6.389, 7.882], [9.31, 6.274, 12.035], [4.808, 9.07, 11.395], [0.956, 6.766, 6.283], [1.708, 7.169, 11.901], [6.154, 0.969, 8.148], [7.594, 1.298, 5.98], [10.492, 2.656, 8.692], [0.578, 3.699, 7.597], [7.723, 8.571, 10.466], [4.943, 2.625, 11.336], [1.536, 7.269, 10.289], [1.945, 10.232, 10.685], [9.18, 1.547, 6.318], [5.4, 9.872, 10.113], [6.654, 5.392, 6.573], [1.052, 3.61, 11.933], [2.115, 10.116, 12.398], [1.204, 1.643, 9.07], [2.363, 0.653, 13.69], [8.221, 7.322, 12.712], [5.504, 1.888, 12.62], [9.133, 4.651, 12.292], [7.882, 5.614, 7.579], [3.874, 9.891, 6.603], [2.011, 6.292, 9.068], [0.239, 6.751, 12.534], [6.512, 6.197, 10.289], [5.508, 2.968, 6.436], [2.534, 5.786, 12.259], [10.183, 0.298, 5.969], [0.75, 9.684, 6.532], [4.953, 0.424, 5.9], [7.811, 7.11, 9.828], [9.308, 1.839, 7.917], [2.355, 4.418, 11.383], [9.903, 0.154, 10.251], [3.662, 3.564, 11.726], [0.666, 5.363, 5.46], [6.073, 1.426, 6.582], [3.725, 6.947, 6.765], [9.153, 5.271, 6.734], [5.13, 4.514, 8.574], [2.19, 4.832, 9.81], [9.978, 3.432, 11.578], [10.303, 4.247, 6.275], [4.221, 5.457, 6.308], [9.872, 3.41, 9.977], [0.894, 0.097, 9.528], [8.363, 10.134, 12.446], [6.319, 4.691, 9.663], [3.804, 10.355, 8.167], [9.42, 2.002, 12.142], [2.442, 7.147, 5.829], [4.506, 8.368, 6.528], [0.769, 9.697, 8.165], [0.193, 8.203, 6.066], [7.624, 8.74, 12.075], [6.086, 8.89, 12.498], [7.91, 7.113, 8.229], [4.909, 0.551, 9.117], [2.081, 8.461, 12.748], [7.689, 4.542, 8.8], [4.455, 1.805, 10.02], [3.37, 6.848, 8.362], [4.229, 7.614, 11.193], [9.155, 6.432, 10.434], [9.688, 0.384, 11.837], [1.258, 5.53, 25.419], [1.25, 1.528, 23.851], [1.258, 4.053, 24.035], [4.756, 0.276, 25.432], [6.486, 4.034, 18.42], [1.242, 4.392, 17.371], [3.007, 4.379, 25.852], [1.219, 1.626, 21.726], [3.057, 2.831, 22.214], [9.972, 8.075, 22.254], [6.505, 2.939, 24.325], [6.508, -0.872, 25.858], [1.254, 0.273, 25.431], [8.254, 9.306, 24.037], [5.205, -0.121, 20.474], [2.733, 0.433, 21.307], [3.026, 8.09, 22.198], [6.513, 7.656, 22.066], [6.5, 3.681, 20.328], [4.562, 1.271, 21.675], [8.256, 5.529, 25.422], [4.752, 6.777, 23.844], [1.256, 9.308, 24.03], [9.775, 4.038, 20.477], [3.004, 1.57, 25.806], [8.251, 1.529, 23.846], [2.034, 3.861, 15.664], [10.081, 7.18, 18.569], [6.508, 6.819, 25.799], [8.255, 0.278, 25.43], [4.757, 9.304, 24.043], [3.006, 2.937, 24.33], [1.201, 3.168, 20.328], [6.837, -0.77, 18.224], [10.417, 2.94, 17.454], [4.647, 2.565, 20.118], [6.506, 8.191, 24.327], [10.005, 8.194, 24.316], [6.623, 8.984, 20.013], [3.158, 4.019, 20.449], [7.687, -0.404, 21.255], [4.756, 5.524, 25.427], [3.0, 6.822, 25.797], [9.998, 1.573, 25.808], [8.252, 6.779, 23.837], [1.231, 7.169, 21.659], [2.691, 5.764, 21.279], [10.007, 4.384, 25.849], [4.755, 4.053, 24.036], [3.849, 10.087, 12.191], [10.006, 6.824, 25.787], [4.578, 6.845, 21.622], [4.752, 1.525, 23.846], [3.004, 8.19, 24.322], [2.9, 4.432, 18.522], [10.295, 5.69, 21.492], [9.942, 2.833, 22.265], [5.046, 5.007, 20.901], [8.439, 6.811, 21.695], [10.007, -0.871, 25.847], [6.506, 4.378, 25.85], [10.237, 0.565, 21.061], [4.961, 7.686, 19.875], [8.434, 1.278, 21.724], [3.001, -0.873, 25.85], [7.903, 4.941, 21.107], [8.255, 4.056, 24.034], [1.258, 6.778, 23.833], [6.503, 1.57, 25.801], [10.004, 2.941, 24.331], [6.487, 2.358, 22.077], [0.8, 6.324, 17.112], [8.323, 7.571, 19.826], [9.778, 5.15, 18.819], [5.417, 1.179, 17.909], [4.502, 0.342, 14.351], [9.542, 8.47, 17.228], [4.194, 3.682, 15.164], [7.355, 1.972, 14.061], [7.457, 8.746, 16.201], [0.608, 1.944, 14.833], [4.984, 5.923, 17.846], [3.002, 9.494, 19.271], [8.324, 2.537, 20.095], [0.4, 10.305, 12.658], [0.999, 7.823, 19.786], [5.117, 6.246, 12.814], [8.359, 4.235, 16.845], [9.728, 0.675, 18.371], [0.827, 8.194, 15.508]]}, "run_times": ["melt and quench of 2 cells with the learned potential PET-MAD, 64 runs (162 atoms): 2,665 to 5,609 s each on 4 vCPUs (AMD EPYC, Intel Xeon).", "r²SCAN relaxation, 119 runs (162 atoms): 107 to 829 s each on 16 vCPUs (AMD EPYC, Intel Xeon).", "HSE06 single point, 4 runs (162 atoms): 426 to 900 s each on 16 vCPUs (AMD EPYC, Intel Xeon)."]}